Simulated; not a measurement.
{"formula": "CuScHfS4", "space_group": "Imma", "property": "Seebeck coefficient against doping and temperature", "of": {"carriers": "holes"}, "method": {"name": "Boltzmann equation at a constant relaxation time, on r²SCAN's bands with spin–orbit coupling", "program": "The DFT code and BoltzTraP2 26.3.1", "known_error": "In our tests on 18 doped crystals with gaps under 1 eV in r²SCAN, it missed 76 measured coefficients by 24 μV/K in the median, and nine in ten by under 100."}, "notes": ["BoltzTraP2 interpolated the bands from 163 k-points that symmetry leaves distinct, and misses further points near the edges by about 2 meV.", "The undoped values hang on the gap, and the coefficient above all on the assumption that electrons and holes have the same relaxation time.", "Each mass is that of one parabolic band with as many holes and the same conductivity or Seebeck coefficient. Those are of the holes alone, and count the undoped crystal's own among them.", "The values without an axis are for grains of all orientations side by side.", "While one sign of carrier conducts, the coefficient depends on how the relaxation time changes with energy, and not on its length. The second set of values has scattering in proportion to the density of states, which in doped crystals missed measurements by more, nearly always falling short, and sometimes had the wrong sign.", "The highest power factor is sought among the dopings of 10¹⁷ to 10²¹ per cm³ that give the coefficient the carriers' own sign, and leave the Fermi level within 0.5 eV of the gap.", "Doping only moves the Fermi level in the static crystal's bands, which is crude at 10²¹ per cm³. Phonon drag and polarons are left out, and whether the crystal can be so doped or so heated isn't calculated.", "The remaining notes are on the crystal's structure and ground state.", "r²SCAN puts Cu's and Ag's filled d levels too high, so such a compound's gap is typically 0.6 to 1.1 eV too narrow, and can close."], "caution": "Some of these results are doubtful; see the notes after them.", "values": {"net_doping_per_cm3": [1e+18, 1e+19, 1e+20, 1e+21], "seebeck_coefficient_microvolt_per_K": {"300 K": [397, 319, 163, 51], "600 K": [-24, 210, 247, 96], "900 K": [-24, 35, 253, 128]}, "seebeck_coefficient_with_scattering_by_density_of_states_microvolt_per_K": {"300 K": [-65, 191, 82, 21], "600 K": [-180, -170, 114, 45], "900 K": [-130, -137, -50, 61]}, "seebeck_coefficient_by_axis_microvolt_per_K": {"a": {"300 K": [412, 292, 146, 50], "600 K": [14, 236, 235, 95], "900 K": [-14, 48, 252, 128]}, "b": {"300 K": [362, 368, 187, 51], "600 K": [-71, 170, 260, 97], "900 K": [-54, 0, 249, 129]}, "c": {"300 K": [400, 326, 165, 51], "600 K": [-11, 220, 250, 96], "900 K": [0, 59, 259, 129]}}, "conductivity_over_relaxation_time_1e18_per_ohm_m_s": {"300 K": [0.05, 0.42, 3.9, 32], "600 K": [0.54, 0.59, 3.6, 30], "900 K": [1.8, 1.7, 3.5, 27]}, "conductivity_over_relaxation_time_by_axis_1e18_per_ohm_m_s": {"a": {"300 K": [0.069, 0.59, 4.7, 32], "600 K": [0.53, 0.65, 4.0, 31], "900 K": [1.8, 1.8, 3.7, 28]}, "b": {"300 K": [0.034, 0.28, 3.2, 31], "600 K": [0.58, 0.56, 3.2, 29], "900 K": [1.9, 1.8, 3.3, 26]}, "c": {"300 K": [0.048, 0.41, 3.8, 32], "600 K": [0.52, 0.58, 3.5, 30], "900 K": [1.7, 1.6, 3.5, 27]}}, "undoped_seebeck_coefficient_microvolt_per_K": {"300 K": -138, "600 K": -52, "900 K": -30}, "undoped_seebeck_coefficient_with_scattering_by_density_of_states_microvolt_per_K": {"300 K": -314, "600 K": -176, "900 K": -129}, "undoped_seebeck_coefficient_by_axis_microvolt_per_K": {"a": {"300 K": -26, "600 K": -17, "900 K": -21}, "b": {"300 K": -241, "600 K": -95, "900 K": -59}, "c": {"300 K": -143, "600 K": -39, "900 K": -6}}, "undoped_conductivity_over_relaxation_time_1e18_per_ohm_m_s": {"300 K": 0.034, "600 K": 0.56, "900 K": 1.8}, "undoped_conductivity_over_relaxation_time_by_axis_1e18_per_ohm_m_s": {"a": {"300 K": 0.034, "600 K": 0.55, "900 K": 1.8}, "b": {"300 K": 0.035, "600 K": 0.61, "900 K": 2.0}, "c": {"300 K": 0.033, "600 K": 0.54, "900 K": 1.7}}, "undoped_carriers_of_each_sign_per_cm3": {"300 K": 2e+17, "600 K": 4.4e+18, "900 K": 1.7e+19}, "fermi_level_below_the_valence_band_top_eV": {"300 K": [-0.08, -0.01, 0.06, 0.23], "600 K": [-0.15, -0.1, 0.02, 0.21], "900 K": [-0.19, -0.17, -0.05, 0.19]}, "conductivity_mass_in_electron_masses": {"300 K": [0.65, 0.66, 0.72, 0.89], "600 K": [0.77, 0.77, 0.79, 0.94], "900 K": [0.88, 0.88, 0.9, 1.1]}, "seebeck_mass_in_electron_masses": {"300 K": [1.1, 1.2, 1.5, 1.7], "600 K": [1.5, 1.5, 1.6, 1.7], "900 K": [1.6, 1.6, 1.6, 1.6]}, "highest_power_factor_over_relaxation_time_1e10_W_per_m_K2_s": {"300 K": 11, "600 K": 30, "900 K": 46}, "doping_at_that_power_factor_per_cm3": {"300 K": 2e+20, "600 K": 5e+20, "900 K": 7e+20}, "seebeck_coefficient_at_that_power_factor_microvolt_per_K": {"300 K": 115, "600 K": 141, "900 K": 157}, "gap_of_these_bands_eV": 0.18}, "structure": {"cell": {"a": 7.343, "b": 7.343, "c": 10.401}, "sites": [["Cu", "4e", 0, 0.25, 0.6202], ["Sc", "4a", 0, 0, 0], ["Hf", "4c", 0.25, 0.25, 0.25], ["S", "8h", 0, 0.0076, 0.2493], ["S", "8i", 0.2442, 0.25, 0.0066]], "relaxed_in": "r²SCAN", "starting_structure": "a calculated one from the Alexandria database"}, "ground_state": {"method": "r²SCAN", "program": "dft", "energy_above_hull_meV_per_atom": 0, "magnetic_order": "none"}, "notes_on_the_results": {"notes": ["The undoped crystal's own electrons and holes change the coefficient by 10 μV/K or more up to 10¹⁸ per cm³ at 300 K, up to 10¹⁹ at 600 K and up to 10²⁰ at 900 K, and the second set's often at heavier doping and lower temperature too. Those values, of which some even have their sign reversed, hang on the gap, and on giving electrons and holes the same relaxation time. r²SCAN usually makes a gap too narrow. HSE06 gives these bands a gap of 0.89 eV.", "The bands have a gap of 0.18 eV, against a gap of 0.18 eV without spin–orbit coupling.", "Within 0.3 eV of their top, the valence bands have maxima at Γ (one valley), at Γ (one valley, 0.04 eV lower) and at Γ (one valley, 0.07 eV lower)."]}, "run_times": {"this_property": ["r²SCAN+SOC single point with band energies, 4 runs (14 atoms, 72 k-points): from 22 s (bands at 27 k-points) to 44 s (bands at 83 k-points) on 16 vCPUs, summing to 1.9 min.", "BoltzTraP2, band interpolation and Boltzmann transport (14 atoms, 10 bands, 163 irreducible k-points): 7 s on 4 vCPUs (Intel Xeon).", "BoltzTraP2, band interpolation and search for valleys (14 atoms, 10 bands, 163 irreducible k-points): 6 s on 4 vCPUs (Intel Xeon).", "Together these used 32 vCPU-minutes."]}}